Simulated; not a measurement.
{"formula": "LaNi2Cu10", "space_group": "Fmmm", "property": "electric field gradients and quadrupole couplings", "method": {"name": "r²SCAN", "program": "our DFT code", "known_error": "In our tests on 74 crystals, 83 quadrupole couplings of various elements lay typically 10% from the measured ones, and within 25% four times in five, though small ones can be far off."}, "notes": ["The gradients are for atoms at rest. Vzz is the tensor's principal value of largest size. A coupling is the size of eQVzz/h, for the isotope's tabulated quadrupole moment Q (Stone, IAEA, INDC(NDS)-0833, 2021). A site's number counts its element's sites in the structure's order.", "The gradient at Ni is less sure than the known error says. In our repeats of gradients over 0.3 × 10²¹ V/m² that passed our other checks, our DFT code's and VASP's sizes differed by over a quarter at 17 of 48 sites of Ni and 12 of 44 of Ir, against 4% of all others."], "caution": "Some of these results are doubtful; see the notes after them.", "structure": {"cell": {"a": 4.801, "b": 11.871, "c": 11.961}, "sites": [["La", "4a", 0, 0, 0], ["Ni", "8e", 0.25, 0.25, 0], ["Cu", "8d", 0.25, 0, 0.25], ["Cu", "16m", 0, 0.1172, 0.384], ["Cu", "16m", 0, 0.1799, 0.1762]], "relaxed_in": "r²SCAN", "starting_structure": "a calculated one from the Alexandria database"}, "values": {"sites": {"La": {"Vzz_1e21_V_per_m2": -1.46, "asymmetry": 0.45, "isotope": "139La", "quadrupole_coupling_size_MHz": 7.26, "highest_NQR_line_MHz": 1.52}, "Ni": {"Vzz_1e21_V_per_m2": 3.31, "asymmetry": 0.86, "isotope": "61Ni", "quadrupole_coupling_size_MHz": 13.0, "highest_NQR_line_MHz": 7.25}, "Cu1": {"Vzz_1e21_V_per_m2": 4.59, "asymmetry": 0.78, "Vzz_axis": "at 66° to its shortest bond (to Cu)", "isotope": "63Cu", "quadrupole_coupling_size_MHz": 24.4, "highest_NQR_line_MHz": 13.4}, "Cu2": {"Vzz_1e21_V_per_m2": -4.26, "asymmetry": 0.06, "Vzz_axis": "at 30° to its shortest bond (to Ni)", "isotope": "63Cu", "quadrupole_coupling_size_MHz": 22.7, "highest_NQR_line_MHz": 11.3}, "Cu3": {"Vzz_1e21_V_per_m2": 3.66, "asymmetry": 0.53, "Vzz_axis": "towards a neighbouring Cu", "isotope": "63Cu", "quadrupole_coupling_size_MHz": 19.5, "highest_NQR_line_MHz": 10.2}}}, "ground_state": {"method": "r²SCAN", "program": "our DFT code", "energy_above_hull_meV_per_atom": 43, "magnetic_order": "none"}, "notes_on_the_results": {"notes": ["By Löwdin's projections, Cu1's d orbitals hold 9.77 electrons, and dxy + dx²−y² − (dxz + dyz)/2 − dz² is +0.01, with z along the axis of Vzz; Cu2's d orbitals hold 9.76 electrons, and dxy + dx²−y² − (dxz + dyz)/2 − dz² is +0.02, with z along the axis of Vzz; Cu3's d orbitals hold 9.78 electrons, and dxy + dx²−y² − (dxz + dyz)/2 − dz² is +0.01, with z along the axis of Vzz. These counts move charge from anions to cations, so they compare only between sites with like neighbours, and to about 0.03 electron. A positive imbalance makes Vzz more positive, but uneven p orbitals, which aren't counted, often outweigh it.", "At La and Ni, a coarser mesh of k-points may change the gradient by up to a quarter, or by 0.04 × 10²¹ V/m² where it is small.", "Where the asymmetry is near 1, Vzz's sign and axis say little."]}, "run_times": {"this_property": ["Our DFT code, r²SCAN single point with electric field gradients, 2 runs (13 atoms): 18 s (500 k-points) and 24 s (1,215 k-points) on 16 vCPUs (AMD EPYC).", "Our DFT code, r²SCAN single point (13 atoms, 500 k-points): 17 s on 16 vCPUs (AMD EPYC).", "Together these used 16 vCPU-minutes."]}}